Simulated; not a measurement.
{"material": "amorphous SiO₂/largely crystalline HfO₂ with an oxide layer of 75% P and 25% Pa", "family": "dipole layers between amorphous silica and largely crystalline hafnia", "design": {"dopant": "P", "codopant": "Pa", "share": 25}, "added_cations_1e14_per_cm2": {"P": 5.44, "Pa": 1.81}, "method": "Learned potentials made this structure. NEP89 quenched the two films, and PET-MAD relaxed them, and then, with every mass set to 25 u, melted the middle of the stack at 5000 K, held it at 3200 K for 4.5 ps, cooled it to 1400 K in 9 ps and then to 100 K, and relaxed it. r²SCAN at 500 eV (PAW, Γ point, dipole correction) then relaxed it for up to 12 steps, towards 0.12 eV/Å. Atoms tagged 0 stayed where the potentials put them, and those tagged 2 moved as one body. The undoped stacks' and crystalline oxides' values were calculated beforehand in the DFT code, with the same PAW files. A threshold shift is the vacuum step of a blank, which is the same stack with a layer of HfO₂, less this stack's. In trials with P alone, no chain of bonds joined the silica to the hafnia in 3 of 16 cells. The shift of such a cell is that of two separate faces with the oxide between them, and not of a bonded gate stack.", "check_against_measurements": "This method missed its check: for six elements, differences between mean shifts were 0.32 V off, where 0.25 was allowed and predicting no change gives 0.44. That supports a large change's direction, and not its size. The other quantities are unchecked. No measured shift was compared for P. No measured shift was compared for Pa.", "limits": "There is no silicon channel, gate metal or fixed charge, and the layer was put at the interface by hand. The potentials have no explicit long-range electrostatics. PET-MAD's energies favour large dipoles more than r²SCAN's do, so it probably exaggerates differences between layers. The slab's free faces can set its gap. The melt's height is fixed by an assumed volume for each oxide, which the added thickness mostly repeats.", "note": "This is one small glass. Its step scatters from glass to glass by 0.6 to 1.2 V, depending on the layer, so only the mean of many is a prediction. A state's shares are as the DFT code divides it among the atoms, and another division would give other shares.", "zero_of_the_shifts": "The blank only adds HfO₂ to HfO₂, which should shift nothing, yet its vacuum step lies 0.26 ± 0.05 V from that of the stack with no layer, for an unknown cause. So the zero of these shifts is unsure by about that much, and those from the blank were mostly more negative than the measured ones.", "threshold_shift_of_all_cells_V": {"mean": -0.594, "standard_error": 0.094, "cells": 126, "mean_from_the_stack_with_no_layer": -0.326}, "r2SCAN": {"vacuum_step_hafnia_less_silica_eV": -1.381, "slab_gap_eV": 3.144, "highest_filled_state_shares": {"O": 0.93, "Si": 0.0, "Hf": 0.06, "Pa": 0.0, "P": 0.0}, "lowest_empty_state_shares": {"O": 0.1, "Si": 0.0, "Hf": 0.01, "Pa": 0.89, "P": 0.0}, "threshold_shift_V": -0.299, "largest_force_left_eV_per_angstrom": 0.065, "dopants": {"P": {"effective_coordination_number": 3.95, "oxygen_bond_angstrom": 1.537, "share_of_its_oxygens_on_Si": 0.13, "share_of_its_oxygens_on_Hf": 0.7}, "Pa": {"effective_coordination_number": 4.24, "oxygen_bond_angstrom": 2.088, "share_of_its_oxygens_on_Si": 0.11, "share_of_its_oxygens_on_Hf": 0.44}}, "Si_O_Si_bridges": 45, "oxygens_on_one_Si": 6, "O_O_bonds": 0}, "structure_from_the_learned_potentials": {"cell_angstrom": [10.5, 10.5, 30.0], "elements": "O O Si O O Si O Si Si O O O Si O O O O O O O O O O Si O O O O O Si Si O Si Si O O O O Si O O O O Si Si O Si Si Si O O Si Si O Si O O O Si O O O Si O Si O O Si O O O Si O O Hf O O O Hf O Hf O O O O O O Hf O O Hf O O O O O Hf O Hf O Hf O Hf O Hf Hf O Hf Hf Hf O Hf O O Hf O O Hf O Hf O Hf O O O O O O O O Hf Hf O Hf O O O O Hf O Hf O O O O O O Pa O P P O O O Pa O P P O O O O O P O O O O P O O O", "tags": "1011100100000111101111000110011001011110001000101000001011010010000110101212212112111221121111211222112222122221212121221122122111121112222112121111111111111111111111111111", "positions_angstrom": [[6.875, 7.333, 11.34], [4.267, 9.809, 8.72], [1.96, 10.18, 11.564], [10.238, 0.223, 14.56], [0.417, 10.486, 11.953], [1.011, 0.326, 6.673], [6.202, 9.382, 6.8], [7.385, 0.016, 11.769], [4.406, 6.244, 7.142], [1.91, 1.123, 5.572], [3.037, 5.492, 7.533], [6.726, 3.792, 5.112], [10.164, 8.204, 6.56], [1.107, 6.451, 9.893], [8.402, 0.603, 12.872], [2.722, 9.938, 12.998], [8.463, 3.319, 11.43], [7.624, 4.59, 7.53], [2.131, 9.01, 10.385], [6.166, 9.614, 12.405], [10.423, 2.321, 12.934], [2.647, 0.77, 10.487], [8.337, 10.475, 7.791], [10.288, 6.881, 9.102], [7.386, 8.302, 8.839], [1.9, 4.047, 9.343], [8.278, 9.52, 10.87], [5.408, 3.419, 7.394], [9.9, 5.67, 8.096], [2.676, 8.86, 14.236], [5.893, 7.996, 12.425], [10.489, 1.35, 7.379], [3.357, 1.663, 6.098], [1.509, 5.051, 10.587], [8.288, 2.269, 6.459], [0.298, 4.506, 11.563], [2.714, 5.483, 11.597], [2.19, 10.016, 18.808], [7.925, 8.045, 10.329], [9.252, 4.658, 5.608], [2.946, 2.609, 7.379], [0.332, 9.541, 5.947], [4.393, 7.554, 12.054], [2.288, 4.052, 7.708], [7.985, 3.82, 6.14], [8.599, 2.178, 9.094], [7.6, 2.594, 10.3], [4.647, 9.438, 7.179], [2.752, 10.105, 9.288], [0.233, 6.815, 5.925], [1.908, 10.267, 7.897], [6.268, 4.406, 8.383], [8.918, 1.454, 7.697], [4.84, 5.424, 5.776], [9.699, 3.651, 12.397], [10.433, 8.205, 8.175], [1.806, 9.269, 15.527], [6.501, 3.691, 9.798], [7.622, 9.087, 7.454], [9.179, 7.063, 10.25], [4.16, 0.255, 6.326], [5.475, 5.844, 8.35], [10.022, 0.762, 13.076], [4.175, 7.852, 6.932], [10.364, 5.351, 6.564], [8.543, 8.26, 6.401], [1.026, 4.237, 6.707], [3.303, 6.507, 12.698], [2.236, 7.455, 13.518], [4.233, 2.712, 5.182], [6.844, 1.28, 10.898], [5.255, 3.833, 5.797], [7.685, 4.126, 20.854], [6.754, 0.847, 24.827], [5.847, 2.742, 20.678], [6.757, 4.347, 24.837], [1.503, 0.845, 24.828], [3.962, 10.492, 16.276], [2.798, 9.588, 24.459], [10.277, 10.28, 17.241], [7.42, 6.342, 20.742], [9.524, 2.595, 23.068], [5.745, 0.745, 21.251], [1.623, 2.956, 18.878], [8.962, 4.296, 13.738], [9.195, 7.847, 24.88], [6.802, 6.094, 22.876], [7.1, 2.84, 17.712], [9.278, 6.073, 19.78], [6.799, 9.597, 22.87], [4.014, 6.272, 20.717], [1.036, 0.853, 21.178], [5.525, 7.455, 21.141], [8.809, 3.745, 18.358], [6.803, 2.603, 22.874], [0.274, 7.814, 21.319], [0.77, 6.052, 20.479], [1.551, 6.091, 22.876], [2.801, 2.591, 24.461], [6.755, 7.848, 24.829], [7.442, 10.122, 20.796], [2.558, 7.556, 20.475], [8.05, 9.594, 24.454], [4.271, 9.59, 23.068], [0.137, 0.845, 23.354], [8.051, 2.593, 24.458], [9.674, 7.515, 16.86], [8.051, 6.094, 24.461], [2.799, 6.089, 24.463], [0.136, 7.844, 23.355], [3.944, 7.841, 24.886], [2.012, 0.225, 17.016], [3.949, 4.339, 24.888], [5.53, 3.511, 18.759], [5.385, 7.841, 23.358], [2.612, 4.793, 20.415], [4.273, 6.091, 23.075], [9.034, 2.73, 20.425], [1.502, 7.841, 24.831], [0.14, 4.344, 23.358], [5.229, 4.625, 21.279], [1.449, 9.394, 20.599], [9.195, 0.841, 24.879], [9.522, 9.595, 23.062], [4.331, 5.978, 18.547], [3.943, 0.836, 24.881], [1.553, 2.601, 22.874], [8.723, 0.945, 21.376], [0.174, 4.034, 21.14], [3.792, 2.473, 20.33], [3.407, 3.736, 18.628], [5.39, 4.343, 23.362], [1.014, 5.9, 18.513], [1.872, 2.617, 20.796], [9.852, 1.445, 18.96], [4.275, 2.594, 23.074], [1.549, 9.592, 22.872], [9.198, 4.342, 24.882], [5.384, 0.841, 23.356], [9.062, 8.158, 13.929], [4.492, 4.198, 14.982], [1.506, 4.344, 24.836], [7.308, 1.915, 19.503], [9.523, 6.094, 23.072], [6.101, 1.118, 17.181], [3.002, 4.171, 16.62], [8.106, 10.094, 18.668], [9.703, 5.562, 17.556], [8.18, 5.438, 15.784], [5.652, 8.167, 15.249], [5.576, 6.08, 17.612], [5.624, 4.848, 16.692], [2.488, 3.616, 14.407], [1.548, 2.047, 16.152], [9.188, 9.094, 15.508], [7.954, 8.186, 20.904], [9.589, 10.479, 18.644], [1.782, 3.509, 15.763], [4.265, 8.608, 14.755], [0.557, 4.363, 16.002], [6.213, 7.429, 13.988], [4.093, 5.669, 13.812], [5.294, 7.226, 16.511], [4.687, 1.277, 16.636], [7.915, 2.98, 15.757], [6.467, 4.302, 14.23], [4.79, 2.238, 15.439], [10.228, 9.501, 19.622], [7.865, 4.243, 14.867], [3.695, 1.823, 17.697], [6.795, 6.314, 18.482], [6.667, 9.15, 15.717]]}, "structure_after_r2SCAN": {"cell_angstrom": [10.5, 10.5, 30.0], "elements": "O O Si O O Si O Si Si O O O Si O O O O O O O O O O Si O O O O O Si Si O Si Si O O O O Si O O O O Si Si O Si Si Si O O Si Si O Si O O O Si O O O Si O Si O O Si O O O Si O O Hf O O O Hf O Hf O O O O O O Hf O O Hf O O O O O Hf O Hf O Hf O Hf O Hf Hf O Hf Hf Hf O Hf O O Hf O O Hf O Hf O Hf O O O O O O O O Hf Hf O Hf O O O O Hf O Hf O O O O O O Pa O P P O O O Pa O P P O O O O O P O O O O P O O O", "tags": "1011100100000111101111000110011001011110001000101000001011010010000110101212212112111221121111211222112222122221212121221122122111121112222112121111111111111111111111111111", "positions_angstrom": [[6.964, 7.376, 11.308], [4.267, 9.809, 8.72], [2.02, 10.268, 11.5], [10.436, 0.369, 14.475], [0.48, 10.566, 11.864], [1.011, 0.326, 6.673], [6.202, 9.382, 6.8], [7.482, 0.085, 11.753], [4.406, 6.244, 7.142], [1.91, 1.123, 5.572], [3.037, 5.492, 7.533], [6.726, 3.792, 5.112], [10.164, 8.204, 6.56], [1.18, 6.502, 9.782], [8.515, 0.663, 12.846], [2.841, 10.07, 12.89], [8.553, 3.424, 11.354], [7.624, 4.59, 7.53], [2.161, 9.055, 10.372], [6.262, 9.691, 12.366], [10.515, 2.42, 12.811], [2.682, 0.836, 10.403], [8.337, 10.475, 7.791], [10.288, 6.881, 9.102], [7.386, 8.302, 8.839], [1.964, 4.049, 9.33], [8.345, 9.592, 10.815], [5.408, 3.419, 7.394], [9.9, 5.67, 8.096], [2.861, 8.968, 14.096], [5.987, 8.078, 12.353], [10.489, 1.35, 7.379], [3.357, 1.663, 6.098], [1.628, 5.136, 10.503], [8.288, 2.269, 6.459], [0.422, 4.607, 11.452], [2.848, 5.604, 11.465], [2.627, 10.25, 18.583], [7.992, 8.103, 10.309], [9.252, 4.658, 5.608], [2.946, 2.609, 7.379], [0.332, 9.541, 5.947], [4.49, 7.708, 11.912], [2.288, 4.052, 7.708], [7.985, 3.82, 6.14], [8.599, 2.178, 9.094], [7.638, 2.656, 10.298], [4.647, 9.438, 7.179], [2.767, 10.129, 9.264], [0.233, 6.815, 5.925], [1.908, 10.267, 7.897], [6.268, 4.406, 8.383], [8.918, 1.454, 7.697], [4.84, 5.424, 5.776], [9.834, 3.758, 12.259], [10.433, 8.205, 8.175], [2.094, 9.404, 15.42], [6.508, 3.718, 9.805], [7.622, 9.087, 7.454], [9.234, 7.102, 10.274], [4.16, 0.255, 6.326], [5.475, 5.844, 8.35], [10.134, 0.866, 12.997], [4.175, 7.852, 6.932], [10.364, 5.351, 6.564], [8.543, 8.26, 6.401], [1.026, 4.237, 6.707], [3.432, 6.635, 12.555], [2.38, 7.565, 13.405], [4.233, 2.712, 5.182], [6.901, 1.361, 10.937], [5.255, 3.833, 5.797], [8.109, 4.314, 20.528], [7.241, 1.046, 24.507], [6.256, 2.929, 20.36], [7.244, 4.546, 24.517], [1.99, 1.044, 24.508], [4.343, 10.644, 16.03], [3.286, 9.787, 24.138], [10.743, 10.449, 17.012], [7.814, 6.532, 20.397], [10.012, 2.794, 22.748], [6.173, 0.933, 20.939], [2.049, 3.138, 18.566], [9.228, 4.556, 13.551], [9.683, 8.046, 24.56], [7.29, 6.293, 22.555], [7.533, 2.978, 17.444], [9.7, 6.24, 19.435], [7.286, 9.796, 22.55], [4.391, 6.452, 20.508], [1.441, 1.06, 20.894], [5.946, 7.626, 20.815], [9.203, 3.942, 18.066], [7.29, 2.803, 22.553], [0.702, 7.995, 20.999], [1.188, 6.237, 20.149], [2.038, 6.29, 22.555], [3.288, 2.79, 24.141], [7.242, 8.047, 24.508], [7.868, 10.324, 20.464], [2.982, 7.761, 20.18], [8.538, 9.793, 24.134], [4.758, 9.789, 22.748], [0.624, 1.044, 23.034], [8.539, 2.792, 24.138], [9.934, 7.706, 16.643], [8.538, 6.293, 24.14], [3.287, 6.288, 24.143], [0.623, 8.043, 23.034], [4.432, 8.04, 24.565], [2.392, 0.412, 16.778], [4.436, 4.538, 24.567], [5.979, 3.699, 18.44], [5.872, 8.04, 23.037], [3.02, 4.969, 20.136], [4.761, 6.291, 22.754], [9.465, 2.93, 20.148], [1.99, 8.04, 24.51], [0.627, 4.544, 23.038], [5.677, 4.815, 20.965], [1.87, 9.59, 20.32], [9.683, 1.041, 24.559], [10.01, 9.794, 22.742], [4.662, 6.102, 18.332], [4.431, 1.035, 24.561], [2.041, 2.8, 22.554], [9.145, 1.126, 21.076], [0.606, 4.231, 20.827], [4.222, 2.674, 20.004], [3.82, 3.939, 18.305], [5.877, 4.543, 23.042], [1.43, 6.084, 18.192], [2.307, 2.804, 20.473], [10.281, 1.665, 18.668], [4.763, 2.793, 22.754], [2.037, 9.791, 22.551], [9.686, 4.541, 24.561], [5.872, 1.041, 23.035], [9.251, 8.383, 13.901], [4.793, 4.314, 14.697], [1.994, 4.543, 24.516], [7.737, 2.062, 19.216], [10.011, 6.293, 22.751], [6.487, 1.291, 16.878], [3.318, 4.327, 16.304], [8.56, 10.301, 18.269], [10.106, 5.742, 17.258], [8.43, 5.56, 15.639], [5.835, 8.333, 15.086], [5.865, 6.249, 17.365], [5.854, 5.076, 16.382], [2.792, 3.689, 14.105], [1.86, 2.199, 15.895], [9.3, 9.342, 15.46], [8.361, 8.377, 20.526], [10.039, 10.698, 18.374], [2.1, 3.642, 15.466], [4.459, 8.725, 14.549], [0.882, 4.515, 15.701], [6.387, 7.507, 13.886], [4.299, 5.825, 13.626], [5.519, 7.47, 16.393], [5.077, 1.439, 16.325], [8.22, 3.107, 15.448], [6.756, 4.492, 13.976], [5.163, 2.347, 15.088], [10.611, 9.741, 19.402], [8.129, 4.424, 14.652], [4.112, 2.044, 17.375], [7.116, 6.47, 18.19], [6.844, 9.345, 15.494]]}, "run_times": ["melt and quench of 2 cells with the learned potential PET-MAD, 64 runs (172 atoms): 2,131 to 17,304 s each on 4 vCPUs (AMD EPYC, Intel Xeon).", "r²SCAN relaxation, 128 runs (172 atoms): 285 to 2,963 s each on 16 vCPUs (AMD EPYC, Intel Xeon).", "HSE06 single point, 4 runs (172 atoms): 396 to 627 s each on 16 vCPUs (AMD EPYC)."]}